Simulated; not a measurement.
{"formula": "PbZrO3", "space_group": "Pbam", "property": "lattice thermal conductivity", "of": {"temperature_K": 600}, "method": {"name": "the phonons' Boltzmann equation with three-phonon, four-phonon and isotope scattering, and wave-like tunnelling between branches, on forces from r²SCAN", "program": "The DFT code, phono3py 4.13 and FourPhonon 1.3, with our own scripts for the force constants", "known_error": "In our tests near 300 K, some in PBEsol, crystals that were too anharmonic for this method or had imaginary modes came out at 0.3 to 4 times the measured value."}, "notes": ["Wavevectors q are in the reciprocal axes of the conventional cell.", "The vibrations are calculated without spin–orbit coupling, which can shift them with such heavy atoms.", "The remaining notes are on the crystal's structure and ground state.", "The gap in r²SCAN is typically 20 to 30% too narrow, by our tests.", "With spin–orbit coupling a gap in r²SCAN is usually too narrow, so it needn't be nearer the real one than the gap without."], "caution": "Some of these results are doubtful; see the notes after them.", "structure": {"cell": {"a": 5.915, "b": 11.827, "c": 8.219}, "sites": [["Pb", "4g", 0.2032, 0.1298, 0], ["Pb", "4h", 0.1942, 0.1237, 0.5], ["Zr", "8i", 0.2398, 0.376, 0.2504], ["O", "4e", 0, 0, 0.2966], ["O", "4f", 0, 0.5, 0.2691], ["O", "4g", 0.1987, 0.9036, 0], ["O", "4h", 0.2235, 0.8446, 0.5], ["O", "8i", 0.0326, 0.2383, 0.2201]], "relaxed_in": "r²SCAN", "starting_structure": "a measured one from the Crystallography Open Database"}, "values": {"conductivity_W_per_m_K": null}, "ground_state": {"method": "r²SCAN", "program": "dft", "energy_above_hull_meV_per_atom": 34, "magnetic_order": "none"}, "notes_on_the_results": {"notes": ["The conductivity isn't settled, since at 600 K the calculated widths of its phonons are on average 19.8% of their frequencies, counting none as over 100%, and we trust this perturbation theory only up to 8%. Without four-phonon scattering, whose calculated rates are unsure once they are so high, the mean width would be 12.1%. The fitted force constants give no imaginary phonon.", "The solution itself came to 1.01 W/(m K), as a mean over directions. That and the figures below may be far off, and count as no values. In our tests, crystals that were too anharmonic mostly came out at 0.4 to 0.9 times their measured conductivities, but CuI at 4 times. The force constants were fitted to the forces in 36 randomly displaced supercells, with Born charges found by perturbation theory with r²SCAN.", "By direction, the solution came to 0.94 W/(m K) along a, 1.10 along b and 1.00 along c.", "The heat capacity is 2.74 MJ/(m³ K). In displacements as large as classical thermal motion's, the cubic forces are 21% of the harmonic ones. The strongest bonds set that figure, which says little of a loosely held atom. Over all the modes, most of which carry little heat, the phonons' widths are on average 19.8% of their frequencies, and would be 12.1% without four-phonon scattering. Four-phonon collisions make 31% of the scattering of those that carry the heat.", "Half of the heat is carried by phonons below 150 cm⁻¹, and nine tenths below 435, in a spectrum that reaches 774. Half is carried by free paths of over 0.29 nm, in modes that hold 8.9% of the heat capacity. Half is carried by phonons that are faster than 1.6 km/s, and half by those that live longer than 0.18 ps. These medians follow whichever modes still carry the heat, so more scattering can raise them.", "By frequency, in steps of 100 cm⁻¹ from zero, the shares of the heat are 36, 29, 14, 5, 7, 1 and 4%, with 3% above 700. By branch, counted from the lowest at each wavevector, the first 6 carry 6, 13, 2, 0, 2 and 0%, and the other 114 together 76%.", "These are the 8 modes with the largest shares of the heat on this mesh of 105 wavevectors, each with its number of equivalent wavevectors, its frequency, speed and lifetime, and their joint share: branch 2 at q = (0, 1/3, 0), ×2, 27 cm⁻¹, 2.5 km/s, 4.9 ps, 5.1%; branch 2 at q = (0, 0, 1/5), ×2, 22 cm⁻¹, 2.3 km/s, 5.0 ps, 3.4%; branch 1 at q = (1/7, 0, 0), ×2, 19 cm⁻¹, 2.1 km/s, 4.8 ps, 2.8%; branch 2 at q = (1/7, 1/3, 0), ×4, 31 cm⁻¹, 1.8 km/s, 2.5 ps, 2.2%; branch 5 at q = (0, 0, 1/5), ×2, 42 cm⁻¹, 4.2 km/s, 0.57 ps, 1.3%; branch 3 at q = (1/7, 0, 0), ×2, 34 cm⁻¹, 2.7 km/s, 1.1 ps, 1.1%; branch 2 at q = (0, 1/3, 1/5), ×4, 32 cm⁻¹, 1.7 km/s, 1.4 ps, 1.0%; branch 38 at q = (1/7, 0, 1/5), ×4, 156 cm⁻¹, 3.0 km/s, 0.48 ps, 0.7%. The modes nearest Γ also stand for the longer waves that the mesh misses, so their shares, and those of the lowest frequencies, depend on the mesh. The four-phonon rates are sampled at random, so the lifetime and share of a mode that is scattered mostly that way can be far off.", "It would be 13% higher without four-phonon scattering, the same with one isotope of each element, and the same by relaxation times, which treat every collision as resisting the flow. Tunnelling between modes gives 83% of it, or 0.84 W/(m K), which is left out of the shares of the heat above. Tunnelling isn't calculated again for any figure in grains, with one isotope or without four-phonon scattering. In grains of 100 nm, whose walls scatter every phonon, it is 1.01 W/(m K), or 100% as much.", "At 600 K its phonons are strongly damped. Heat then also shifts their frequencies, which is left out, and can change the value by a third or more.", "In its harmonic spectrum, by frozen waves, a mode at Γ or on the zone's boundary is too soft, beside the calculation's noise, to be sure of its frequency or that it's real.", "The remaining notes are on the crystal's structure and ground state.", "The ground state's band edges weren't searched for again with spin–orbit coupling, so its gap with that may be too wide."]}, "run_times": {"this_property": ["Drawing of randomly displaced supercells: 5 s on 4 vCPUs (AMD EPYC).", "r²SCAN single point, 40 runs: from 15 s (120 atoms, 2 k-points) to 5.5 min (200 atoms, 6 k-points) on 16 vCPUs (AMD EPYC), summing to 34 min.", "r²SCAN DFPT permittivity and Born charges with their ground state (40 atoms, 16 k-points, 256-point k-mesh for the field's response in a reduced basis): 12 min on 16 vCPUs (AMD EPYC).", "phono3py and FourPhonon, phonon Boltzmann transport with three-phonon scattering and randomly sampled four-phonon processes, after a fit of force constants to given forces (40 atoms, 105 three-phonon q-points): 11 min on 16 vCPUs (AMD EPYC).", "Together these used 15 vCPU-hours."]}}